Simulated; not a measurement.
{"fragment": "I", "formula": "I", "covered_by": "O*, 9 in the cell, or 7.7 a nm²", "face": "CoSi(100)", "about": "Part of a network of reactions for the thermal atomic layer deposition of CoSi on itself. The slab was cut from the crystal at rev-vdW-DF2's lattice (a = 4.419 Å), and is 7.5 Å thick, with its lowest 50% of atoms held and Co and Si outermost. In rev-vdW-DF2 it had the lowest surface energy, by only 1 to 3%, of 29 endings of 6 low-index faces that aren't polar, each in its smallest cell, at chemical potentials midway between those of the film's equilibria with its two neighbouring solids. In rev-vdW-DF2's tests of this slab with Cl, CO and an adatom, a finer k-mesh than the energies' moved an energy of adsorption by up to 0.008 eV (0.5%), a wider cell (where the site was the same) by 0.005 eV (0.3%), and more held layers by 0.01 eV (0.7%), where the percentages are of those energies' mean size. The clean slab has no moment in rev-vdW-DF2, but r²SCAN+rVV10 has a magnetic state that is 20 meV an atom lower, which isn't used.", "method": "Plane-wave PAW DFT in our DFT code. rev-vdW-DF2 made the structures and vibrations, from starts that learned potentials proposed, and r²SCAN+rVV10, optB88-vdW and RPBE are single points on those structures. optB88-vdW is close kin to rev-vdW-DF2, so their agreement shows little. RPBE has no dispersion, so it binds large fragments too weakly, to the slab and to each other. A star marks what is adsorbed. Energies are electronic, with no zero-point energy unless they say so. PET-MAD ran with D3 dispersion. The slab is Co48Si48, with its lowest 48 atoms held, in a cell of 1.17 nm² by 22.5 Å, with a dipole correction. Its k-mesh is 2×2 shifted for structures and 3×3 for energies, which are extrapolated from a Gaussian smearing of 0.2 eV. Each energy had a search for lower electronic states. rev-vdW-DF2's also tested for a magnet, and the other methods have spin only where it found one. In a bond or a structure the slab's atoms are marked (s) and the layer's (l), and z is from the slab's highest atom under the layer alone. Atoms count as bonded within 1.22 times the sum of their covalent radii plus 0.1 Å, and hollows of different stacking aren't told apart. Wavenumbers are with the slab held still, so by the reduced mass the stretch of a bond to one of its atoms is too low, by up to about half where that atom is much the lighter. The layer is held still too, so the stretch of a heavy atom's bond to one of its light atoms can be several times too low. The layer's copies are spectators, and whatever the equation names is added to them. Every structure has that same count, which stay whole on the slab but are arranged anew, and its energy is taken against the layer alone, as its own search arranged it, which needn't be the lowest way. What is added can squeeze the spectators into the rest of a small cell, which can cost more than on a wide face at this coverage. Only a metal atom that is added, bare or in a complex, may bond to spectators, and not if one of its ligands is their like. Any other bond to one counts as another species, and so as another step. Whether such a layer would form, or last at a process's temperature, isn't tested here.", "the_layer_alone_in_rev-vdW-DF2": {"copies_by_their_bonds": {"O to 1 Co and 2 Si": 6, "O to 2 Co and 1 Si": 2, "O to 1 Co and 1 Si": 1}}, "known_errors": ["Against 9 binding energies of H, O and small molecules on Ru, Rh and Ir, derived from measurements, the mean absolute error was 0.33 eV (29% of the mean size) in rev-vdW-DF2, 0.49 (43%) in r²SCAN+rVV10, 0.33 (29%) in optB88-vdW and 0.29 (25%) in RPBE. In rev-vdW-DF2, all of them were too strong. RPBE's error is mostly that of NH₃ and two alkanes, which it binds too weakly or not at all. In rev-vdW-DF2, 7 differences between them of over 0.2 eV (0.61 on average) were 25% off, and 100% had the right sign. So rev-vdW-DF2 missed our pass mark (0.2 eV and 25%, with differences under 50% off and 85% right in sign). Trends between faces are barely tested. No measured case had a halogen, a precursor or a large ligand, or was on Mo or a compound.", "That check is of clean faces. Among spectators only two values were checked, water's binding among O on Ru and CO's barrier to burning among O on Rh (with 0.44 of a layer, against the measured 0.5), and the mean absolute error was 0.18 eV (20% of the mean size) in rev-vdW-DF2, 0.33 (37%) in r²SCAN+rVV10, 0.18 (21%) in optB88-vdW and 0.27 (30%) in RPBE. These are too few for a pass.", "A lower arrangement may exist. A fragment that is no step's reactant has seldom had such a start.", "Of 161 random states and tops on covered faces, a search twice as long from another seed found one lower by over 0.1 eV for 29 (18%), by 1.12 eV at most, and only a higher one for 25. It found one for 1 of the 2 that had none.", "In 14 random cases with no spin in the narrower cells, VASP's r²SCAN+rVV10 gave the saddles' heights over their two ends within 0.008 eV of this program's on average (1.0% of their mean size), and 0.04 eV at worst."], "search": "The learned potential PET-MAD relaxed 56 starts, and then 32 changes to the lowest. Another learned potential relaxed the lowest again. DFT relaxed 3 of the proposed structures.", "reaction": "I(g) → I*", "its_energy_eV": {"covered": {"rev-vdW-DF2": -2.65, "r²SCAN+rVV10": -2.95, "optB88-vdW": -2.56, "RPBE": -1.88, "range": "1.07 eV, 43% of their mean size (0.39 eV without RPBE)", "signs": "agree"}, "clean": {"rev-vdW-DF2": -2.7, "r²SCAN+rVV10": -2.79, "optB88-vdW": -2.69, "RPBE": -2.19}}, "rise_from_the_clean_face_eV": {"rev-vdW-DF2": 0.05, "r²SCAN+rVV10": -0.16, "optB88-vdW": 0.12, "RPBE": 0.31, "range": "0.47 eV, 294% of their mean size (0.28 eV without RPBE)", "signs": "differ"}, "in_rev-vdW-DF2": {"bonded": "I to 1 Co and 1 Si", "bonded_on_the_clean_face": "I to 1 Co and 1 Si", "bonds_to_the_slab_Å": {"I1–Si(s)": [2.62], "I1–Co(s)": [2.65]}, "bader_charge_e": -0.25, "work_function_eV": {"the_layer_alone": 5.59, "with_it": 5.36}, "moment_of_the_cell_μB": {"the_layer_alone": 1.08, "with_it": 0.55}, "wavenumbers_cm-1": "53 69 129", "to_the_nearest_spectators_Å": ["I1–O(l) 3.22", "I1–O(l) 3.55", "I1–O(l) 3.56"], "structure_Å": "I1 0.00 0.00 2.34; Si(s) 1.34 1.10 0.38; Co(s) -0.32 -0.21 -0.29; O(l) 0.37 2.50 0.33; O(l) 2.81 1.71 0.99; O(l) 0.04 -3.23 0.84"}, "notes_on_the_results": {"doubts": ["I*, with the layer, moves an atom of the slab by about 1.73 Å, so it doesn't simply lie on the face as that was cut.", "I* has a moment, but r²SCAN+rVV10 would make the whole slab a magnet. So that method ran without spin, and its energy includes rev-vdW-DF2's change with spin, of -0.01 eV.", "The layer alone has a moment, but r²SCAN+rVV10 would make the whole slab a magnet. So that method ran without spin, and its energy includes rev-vdW-DF2's change with spin, of -0.02 eV."]}, "run_times": ["a search for a fragment's layers with the learned potential PET-MAD (124 atoms): 7,190 s on 16 vCPUs (AMD EPYC).", "anneals by molecular dynamics, and relaxations with a learned potential, and not DFT (105 atoms): 126 s on one shared H100.", "relaxations with a learned potential, and not DFT, 2 runs (105 to 106 atoms): 1 to 2 s each on one shared H100.", "rev-vdW-DF2 relaxation of a slab in our DFT code, 8 runs (105 to 106 atoms): 70 to 197 s each on 16 vCPUs (AMD EPYC, Intel Xeon).", "rev-vdW-DF2 single point on a slab in our DFT code, with a search for lower electronic states, 8 runs (105 to 106 atoms): 27 to 2,573 s each on 16 vCPUs (AMD EPYC, Intel Xeon).", "a search for a fragment's poses with the learned potential PET-MAD (97 atoms): 47 s on 16 vCPUs (AMD EPYC).", "a search for a fragment's poses among spectators with the learned potential PET-MAD (106 atoms): 233 s on 16 vCPUs (AMD EPYC).", "r²SCAN+rVV10 single point on a slab in our DFT code, with a search for lower electronic states, 3 runs (105 to 106 atoms): 172 to 601 s each on 16 vCPUs (AMD EPYC, Intel Xeon).", "optB88-vdW single point on a slab in our DFT code, with a search for lower electronic states, 3 runs (105 to 106 atoms): 462 to 779 s each on 32 vCPUs (AMD EPYC, Intel Xeon).", "RPBE single point on a slab in our DFT code, with a search for lower electronic states, 3 runs (105 to 106 atoms): 582 to 848 s each on 32 vCPUs (AMD EPYC, Intel Xeon).", "rev-vdW-DF2 force constants of an adsorbate by finite differences in our DFT code (106 atoms): 105 s on 16 vCPUs (AMD EPYC)."]}